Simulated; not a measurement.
{"subject": "Diffusion of one Ag adatom on bare α-quartz SiO₂(0001), closed by siloxane bridges", "series": ["Adatoms on bare α-quartz SiO₂(0001), closed by siloxane bridges, in which the adatom changes", "Ag adatoms on bare faces of compounds and semiconductors, in which the substrate changes"], "substrate": "The cell has H₁₄O₇₇Si₃₅ and one adatom, in 12.88 × 12.88 Å at 120°, and is 23.4 Å high. The slab was cut from the bulk crystal, with five planes of Si. Its lowest layers are held at the bulk's places, and their cut bonds are capped with OH. Its top was annealed with the learned potential PET-MAD-S 1.6, and r²SCAN+rVV10 then chose among several forms. Its lattice constants are r²SCAN+rVV10's. Its highest filled level lies at its back. The clean slab was relaxed in each semilocal method, also from one random shake, which found nothing lower by over 0.02 eV.", "method": {"r²SCAN+rVV10": "Plane-wave PAW in the DFT code, with a cutoff of 570 eV (the middle of a smooth one), 2 × 2 k-points centred on Γ, Gaussian smearing of 0.01 eV extrapolated to zero, and a dipole correction. Spin is collinear, with a free moment. Each site and saddle is converged to 0.03 eV/Å on DFT's own forces, and each saddle's DFT curvature along its path is negative or nearly zero, unless a doubt says otherwise. Forces had an SCF tolerance of 1e-6 eV an atom, which is looser than the default. Each energy had the default, and the program's search for lower electronic states.", "rev-vdW-DF2": "Converged in the same way in the same cell, with a cutoff of 510 eV. r²SCAN+rVV10's points didn't give its barriers, so it had a search of its own, from those paths.", "PBEsol": "Converged in the same way in the same cell, with a cutoff of 510 eV. r²SCAN+rVV10's points didn't give its barriers, so it had a search of its own, from those paths.", "HSE06+D3(BJ)": "Single points on r²SCAN+rVV10's structures, at 510 eV, with the search for lower electronic states. D3 has its published weights, under which its coefficients can jump along a path, so the barriers are HSE06's without it. Only each route's highest saddle was repeated.", "search": "The learned potential PET-MAD-S v1.6.0 and then PET-OMat-S v1.0.0, corrected to this case's 414 r²SCAN+rVV10 points, proposed the structures. From 18 unlike places it found 16 sites and traced 37 paths between sites. Exchange with the surface's atoms isn't covered. Every energy here is DFT's, but which sites a saddle joins, and the stability of each point in other directions, rest on that corrected potential. Routes that stop at a minimum beneath the surface weren't sought.", "left_out": "The energies have no zero-point or thermal part, and no spin–orbit coupling. The cell is neutral, and the surface has no defects but those named."}, "known_errors": ["Against 87 measured barriers on flat faces, mostly of metals, r²SCAN+rVV10's median error is 26% (0.08 eV), more often too high than too low, which misses our mark of 20%. Between cases that share an adatom or a substrate and differ by over 0.1 eV, it has the right order in 169 of 186 pairs, with a mean error of 47% of the mean difference. The measurements have errors too, and those of different laboratories sometimes differ severalfold. Only 9 of them aren't on metals (Ge(001), Si(001), TiO2(110), graphene), and there the median error is 31% (0.09 eV), or 26% in PBEsol.", "Against 26 measured adsorption energies of metal atoms, nearly all on metals, r²SCAN+rVV10's median error is 26% (0.53 eV; always guessing the measured median gives 15%), and it binds too strongly in 21. That misses our mark of 10%.", "A harder search from other starts, begun on another potential, was made for 19 random cases of this sort (4 slower ones, on the less symmetric faces above all, had not ended, and may do worse). It changed 1 of 18 barriers by over 0.03 eV (+0.12 eV), and 3 more had a value in only one of the searches. Rearranged structures are only met by chance, and it met one over 0.1 eV below the usual search's lowest in 4 of those cases. In one its lowest site was 0.1 eV (3%) lower.", "Thicker or wider slabs of this sort weren't tried with an adatom."], "meanings": "An adsorption energy is from the clean slab and the free atom, and is negative where the atom binds. A barrier for hopping is the highest saddle on the lowest route that was found from the adatom's lowest site to a copy of it, less that site's energy. A structure counts as rearranged, and not as a site, if an atom of the slab has left its place, or if the adatom lies over 2 Å below where it would touch the slab from above (by covalent radii).", "doubts": ["Some of these results are doubtful; see the notes after them."], "energies_eV": {"barrier for hopping, in the easiest direction": {"r²SCAN+rVV10": 0.067, "rev-vdW-DF2": 0.029}, "adsorption energy": {"r²SCAN+rVV10": -0.226, "rev-vdW-DF2": -0.139, "PBEsol": -0.041, "HSE06+D3(BJ)": -0.259}}, "not_found": ["The barrier for hopping in the easiest direction isn't given in PBEsol, as PBEsol's lowest route runs below the site from which it starts, by 0.87 eV on the corrected potential (though DFT converged no well as deep), so the atom may be trapped on the way. That route's top lies 0.01 eV above the site.", "HSE06 has no barrier for hopping in the easiest direction, as it puts the saddle's structure 0.033 eV below the site's."], "agreement_between_methods": ["The barrier for hopping spans 0.038 eV among these 2 methods, or 79% of their mean size.", "The adsorption energy spans 0.218 eV among these 4 methods, or 131% of their mean size.", "They agree on the sign of each energy that more than one of them gives."], "rates_per_second": {"about": "At 25, 100, 250 and 400 °C, for crossing one copy of that saddle from the site that its barrier counts from, by transition-state theory with no tunnelling or recrossing. The prefactors haven't been checked against measurements, and an error of 0.1 eV in a barrier changes a rate 49-fold at 25 °C and 5.6-fold at 400 °C.", "hopping, in the easiest direction": {"prefactor": "6.2e12, 7.8e12, 1.1e13, 1.4e13 (assumed to be kT/h, so these rates may be tenfold off or more)", "note": "The barrier is under 3 kT from 25 °C in r²SCAN+rVV10 and rev-vdW-DF2. The motion is then no longer by separate hops, and the rate is only a scale.", "r²SCAN+rVV10": "4.6e11, 9.7e11, 2.5e12, 4.4e12", "rev-vdW-DF2": "2.0e12, 3.2e12, 5.7e12, 8.5e12", "fastest_over_slowest": "4.4, 3.3, 2.3, 1.9"}}, "routes_in_r²SCAN+rVV10": {"barrier for hopping, in the easiest direction": "Routes of this height span the whole plane. On the corrected potential one of them has 7 moves, of 2.2, 0.4, 0.7, 0.4, 1.9, 1.3 and 2.1 Å, and advances by (-4.6, 1.6) Å."}, "sites_and_saddles_in_r²SCAN+rVV10": {"lowest site": {"nearest_neighbours_A": "1 O at 2.98, 1 O at 3.03, 1 O at 3.07, 1 O at 3.71, 1 O at 3.78, 1 O at 3.96", "height_over_the_clean_slab's_outermost_atom_A": 2.27, "most_displaced_atom_of_the_slab": "O, by 0.01 Å", "adatom's_Bader_charge_e": 0.04, "adatom's_Hirshfeld_moment_muB": 0.86, "cell's_moment_muB": 1.0, "highest_filled_and_lowest_empty_level_at_the_sampled_k_points_from_the_vacuum_eV": {"r²SCAN+rVV10": [-4.59, -3.3], "HSE06+D3(BJ)": [-4.55, -2.95]}, "atoms_around_the_adatom_A": "Ag 0.00 0.00 0.00; O 0.42 -1.88 -2.27; O 1.48 1.20 -2.35; O -1.69 0.59 -2.50; O -0.50 2.90 -2.27; O -2.19 -1.98 -2.35; O 2.91 -1.01 -2.49; Si -2.73 -0.57 -2.90; Si -0.85 -2.64 -2.91; Si -1.77 2.14 -2.91; Si 0.96 2.62 -2.90; Si 1.88 -2.16 -2.90; Si 2.83 0.55 -2.91"}, "saddle of the hop": {"energy_over_the_lowest_site_eV": 0.067, "nearest_neighbours_A": "1 O at 2.87, 1 O at 3.60, 1 Si at 3.61, 1 Si at 3.85", "height_over_the_clean_slab's_outermost_atom_A": 2.76, "most_displaced_atom_of_the_slab": "O, by 0.02 Å", "adatom's_Bader_charge_e": 0.03, "adatom's_Hirshfeld_moment_muB": 0.89, "cell's_moment_muB": 1.0, "highest_filled_and_lowest_empty_level_at_the_sampled_k_points_from_the_vacuum_eV": {"r²SCAN+rVV10": [-4.78, -3.45], "HSE06+D3(BJ)": [-4.75, -3.12]}, "adatom's_rough_share_of_the_motion_along_the_path": 0.96, "atoms_around_the_adatom_A": "Ag 0.00 0.00 0.00; O 0.19 -0.25 -2.86; O -1.78 1.45 -2.77; Si -0.33 1.18 -3.40; Si 1.55 -0.90 -3.41; O 0.70 2.33 -2.99; O 2.81 -0.14 -2.76; O 1.62 -2.45 -2.99"}, "other site 1": {"energy_over_the_lowest_site_eV": 0.062, "nearest_neighbours_A": "1 O at 3.09, 1 O at 3.24, 1 Si at 3.49, 1 O at 3.61, 1 O at 3.64, 1 Si at 3.83", "height_over_the_clean_slab's_outermost_atom_A": 2.69, "most_displaced_atom_of_the_slab": "O, by 0.02 Å", "adatom's_Bader_charge_e": 0.04, "adatom's_Hirshfeld_moment_muB": 0.89, "cell's_moment_muB": 1.0, "highest_filled_and_lowest_empty_level_at_the_sampled_k_points_from_the_vacuum_eV": {"r²SCAN+rVV10": [-4.81, -3.48]}, "atoms_around_the_adatom_A": "Ag 0.00 0.00 0.00; O 0.67 -0.71 -2.93; O -0.77 1.49 -2.77; Si 0.58 0.84 -3.34; O -1.82 -1.58 -2.69; O 1.85 1.60 -2.69; Si -0.37 -1.87 -3.32"}}, "in_the_other_searches": {"rev-vdW-DF2": {"lowest site": {"nearest_neighbours_A": "1 O at 3.35, 1 O at 3.38, 1 O at 3.41, 1 O at 3.90, 1 O at 4.14, 1 Si at 4.27, 1 Si at 4.28, 1 O at 4.34", "size_of_the_adatom's_moment_muB": 0.89}, "saddle of the easiest hop": {"nearest_neighbours_A": "1 O at 3.21, 1 O at 3.90, 1 Si at 3.96, 1 O at 4.01, 1 Si at 4.03", "size_of_the_adatom's_moment_muB": 0.91}}, "PBEsol": {"lowest site": {"nearest_neighbours_A": "1 O at 3.26, 1 O at 3.31, 1 O at 3.35, 1 O at 3.94, 1 O at 4.01, 1 O at 4.22", "size_of_the_adatom's_moment_muB": 0.88}, "saddle of the easiest hop": {"nearest_neighbours_A": "1 O at 3.22, 1 O at 3.73, 1 Si at 3.87, 1 O at 4.05, 1 Si at 4.09, 1 O at 4.16, 1 O at 4.22", "size_of_the_adatom's_moment_muB": 0.9}}}, "clean_surface": {"band_edges_on_a_Γ_centred_3x3_mesh_from_the_vacuum_eV": {"r²SCAN+rVV10": [-8.75, -2.25], "HSE06+D3(BJ)": [-9.68, -1.99]}, "the_same_at_the_k_points_of_the_adatom's_runs,_which_can_miss_the_edges": {"r²SCAN+rVV10": [-8.75, -2.25], "HSE06+D3(BJ)": [-9.68, -1.99]}}, "free_atom": {"moment_muB": {"r²SCAN+rVV10": 1.0, "rev-vdW-DF2": 1.0, "PBEsol": 1.0, "HSE06+D3(BJ)": 1.0}}, "notes_on_the_results": {"doubts": ["The search in r²SCAN+rVV10, rev-vdW-DF2 and PBEsol ended with a site or path that DFT hadn't converged and that might change a barrier.", "In rev-vdW-DF2 and PBEsol the routes are those of an earlier round of the search. The last round's corrected potential lost one of them, or put its site or top at a point that DFT hadn't converged, within 0.1 eV."]}, "run_times": ["r²SCAN+rVV10 relaxation of a clean slab (126 atoms): 133 s on 16 vCPUs (AMD EPYC).", "search for sites and paths on the learned potential PET-MAD-S v1.6.0 (127 atoms): 516 s on 16 vCPUs (AMD EPYC).", "r²SCAN+rVV10 single points that steer the search in the DFT code, 35 runs (127 atoms): 44 to 298 s each on 16 vCPUs (AMD EPYC, AMD EPYC 9755, Intel Xeon, Intel Xeon 6975P-C).", "search for sites and paths on the learned potential PET-OMat-S v1.0.0, corrected to the DFT points so far, 85 runs (127 atoms): 546 to 6,064 s each on 16 vCPUs (AMD EPYC, Intel Xeon).", "r²SCAN+rVV10 points that settle a minimum, and its search for lower states, in the DFT code, 5 runs (127 atoms): 228 to 1,438 s each on 16 vCPUs (AMD EPYC, Intel Xeon, Intel Xeon 6975P-C, Intel Xeon Platinum 8488C).", "r²SCAN+rVV10 points that settle a saddle, and its search for lower states, in the DFT code, 31 runs (127 atoms): 217 to 8,914 s each on 16 vCPUs (AMD EPYC, AMD EPYC 9755, Intel Xeon, Intel Xeon 6975P-C).", "r²SCAN+rVV10 single point of a clean slab, with the search for lower states, in the DFT code (126 atoms): 94 s on 16 vCPUs (AMD EPYC).", "r²SCAN+rVV10 states of a free atom in the DFT code (1 atoms): 38 s on 8 vCPUs (AMD EPYC).", "r²SCAN+rVV10 single point of a clean slab, for its band edges, in the DFT code (126 atoms): 9 s on one H200.", "r²SCAN+rVV10 single points for the adatom's vibrations in the DFT code, 3 runs (127 atoms): 291 to 478 s each on 16 vCPUs (AMD EPYC, AMD EPYC 9755, Intel Xeon).", "rev-vdW-DF2 relaxation of a clean slab, 2 runs (126 atoms): 51 to 111 s each on 16 vCPUs (AMD EPYC).", "rev-vdW-DF2 single point of a clean slab, with the search for lower states, in the DFT code (126 atoms): 117 s on 16 vCPUs (AMD EPYC).", "rev-vdW-DF2 states of a free atom in the DFT code (1 atoms): 23 s on 8 vCPUs (AMD EPYC).", "rev-vdW-DF2 points that settle a saddle, and its search for lower states, in the DFT code, 43 runs (127 atoms): 149 to 4,190 s each on 16 vCPUs (AMD EPYC, AMD EPYC 9755, Intel Xeon, Intel Xeon 6975P-C, Intel Xeon Platinum 8259CL, Intel Xeon Platinum 8488C).", "rev-vdW-DF2 points that settle a minimum, and its search for lower states, in the DFT code, 8 runs (127 atoms): 175 to 1,131 s each on 16 vCPUs (AMD EPYC, AMD EPYC 9755, Intel Xeon, Intel Xeon 6975P-C).", "rev-vdW-DF2 single points that steer the search in the DFT code, 24 runs (127 atoms): 47 to 264 s each on 16 vCPUs (AMD EPYC, AMD EPYC 9755, Intel Xeon, Intel Xeon 6975P-C, Intel Xeon Platinum 8488C).", "rev-vdW-DF2 single points that steer the search in the DFT code, 28 runs (127 atoms): 11 to 19 s each on one H100.", "rev-vdW-DF2 points that settle a saddle, and its search for lower states, in the DFT code, 60 runs (127 atoms): 29 to 208 s each on one H100.", "rev-vdW-DF2 points that settle a minimum, and its search for lower states, in the DFT code, 11 runs (127 atoms): 42 to 105 s each on one H100.", "PBEsol relaxation of a clean slab, 2 runs (126 atoms): 35 to 86 s each on 16 vCPUs (AMD EPYC).", "PBEsol single point of a clean slab, with the search for lower states, in the DFT code (126 atoms): 106 s on 16 vCPUs (AMD EPYC).", "PBEsol states of a free atom in the DFT code (1 atoms): 12 s on 8 vCPUs (AMD EPYC).", "PBEsol points that settle a saddle, and its search for lower states, in the DFT code, 45 runs (127 atoms): 175 to 3,801 s each on 16 vCPUs (AMD EPYC, AMD EPYC 9755, Intel Xeon, Intel Xeon 6975P-C, Intel Xeon Platinum 8375C, Intel Xeon Platinum 8488C).", "PBEsol points that settle a minimum, and its search for lower states, in the DFT code, 12 runs (127 atoms): 182 to 669 s each on 16 vCPUs (AMD EPYC, AMD EPYC 9755, Intel Xeon, Intel Xeon 6975P-C).", "PBEsol single points that steer the search in the DFT code, 37 runs (127 atoms): 39 to 200 s each on 16 vCPUs (AMD EPYC, AMD EPYC 9755, Intel Xeon, Intel Xeon 6975P-C, Intel Xeon Platinum 8488C).", "PBEsol single points that steer the search in the DFT code, 33 runs (127 atoms): 9 to 24 s each on one H100.", "PBEsol points that settle a saddle, and its search for lower states, in the DFT code, 65 runs (127 atoms): 29 to 213 s each on one H100.", "PBEsol points that settle a minimum, and its search for lower states, in the DFT code, 17 runs (127 atoms): 27 to 98 s each on one H100.", "HSE06+D3(BJ) single point of a clean slab, with the search for lower states, in the DFT code (126 atoms): 33 s on one H200.", "HSE06+D3(BJ) states of a free atom in the DFT code (1 atoms): 24 s on 8 vCPUs (AMD EPYC).", "HSE06+D3(BJ) single point of a clean slab, for its band edges, in the DFT code (126 atoms): 13 s on one H100.", "HSE06+D3(BJ) single points, with the search for lower states, in the DFT code, 2 runs (127 atoms): 61 to 106 s each on one H100.", "r²SCAN+rVV10 points that settle a saddle, and its search for lower states, in the DFT code, 16 runs (127 atoms): 31 to 209 s each on one H100.", "r²SCAN+rVV10 single points that steer the search in the DFT code, 4 runs (127 atoms): 9 to 16 s each on one H100.", "r²SCAN+rVV10 single points for the adatom's vibrations in the DFT code (127 atoms): 31 s on one H100.", "r²SCAN+rVV10 points that settle a minimum, and its search for lower states, in the DFT code (127 atoms): 48 s on one H100."]}